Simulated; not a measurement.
{"formula": "MnSbO4", "space_group": "Pbcn", "property": "relaxed structure and formation energy", "method": {"name": "r²SCAN+U (U = 1.7 eV on Mn)", "program": "dft", "known_error": "On oxides and halides with a U in our tests, it missed measured formation enthalpies by 0.03 eV per atom and volumes by 1% on average. Its competing phases and elements may have used any of our builds. Put on one zero, their energies agreed within 0.13 meV per atom in nine of ten, but about one magnetic run in fifty ended in another state."}, "notes": ["A learned potential took the relaxation's first steps, and DFT finished it. No distortion of lower symmetry was looked for, except any that an order of spins or orbitals brings, so the crystal may be unstable against one.", "The values with spin–orbit coupling rest on a further run, with no atom moved and the spins started along c. All the others leave it out.", "The hull is built from a list of measured and predicted phases of these elements, in the same method. Most of those were relaxed by a learned potential and then loosely by DFT, which in a few left the potential's cell as it was.", "The energies of the metals with a U, and of O₂, F₂ and Cl₂, each have a shift that is fitted to measured formation enthalpies.", "A label such as O1 counts that element's sites, in the structure's order.", "The formation energy is relative to Mn's fitted energy, rhombohedral Sb and O₂'s fitted energy.", "In our tests on oxides, the gap in r²SCAN with a U missed measured ones by 0.5 eV on average, and was about as often too wide as too narrow.", "r²SCAN+U can choose the wrong magnetic order, or give one to a crystal that really has none."], "caution": "Some of these results are doubtful; see the notes after them.", "structure": {"cell": {"a": 4.654, "b": 5.591, "c": 10.274}, "sites": [["Mn", "4a", 0, 0, 0], ["Sb", "4c", 0, 0.2957, 0.25], ["O", "8d", 0.1994, 0.2554, 0.0832], ["O", "8d", 0.2349, 0.0278, 0.3293]], "relaxed_in": "r²SCAN+U (U = 1.7 eV on Mn)", "before_relaxation": {"source": "a calculated one from the Alexandria database", "space_group": "Pbcn", "cell": {"a": 4.72, "b": 5.672, "c": 10.417}, "sites": [["Mn", "4a", 0, 0, 0], ["Sb", "4c", 0, 0.2961, 0.25], ["O", "8d", 0.1991, 0.256, 0.0837], ["O", "8d", 0.2344, 0.0285, 0.33]]}}, "values": {"formation_energy_eV_per_atom": -1.818, "energy_above_hull_meV_per_atom": 11, "band_gap_eV": 0.78, "gap_is_direct": true, "least_direct_gap_eV": 0.78, "density_g_per_cm3": 5.98, "volume_Å3_per_atom": 11.14, "magnetic_order": "ferromagnetic", "kind_of_order_is_decided_in_this_method": false, "net_moment_μB_per_formula_unit": 4.0, "formation_energy_with_spin_orbit_eV_per_atom": -1.811, "band_gap_with_spin_orbit_eV": 0.78, "dimensions_of_bonding": 3, "is_polar": false, "nearest_neighbours_Å": {"Mn–O": 1.91, "Sb–O": 1.96}, "neighbours": {"Mn": "6 O (2 at 1.91, 2 at 2.07 and 2 at 2.13 Å) [MnO₆ octahedron, uneven bonds, angles 80 to 100°]", "Sb": "6 O (2 at 1.96, 2 at 1.97 and 2 at 2.03 Å) [SbO₆ octahedron, angles 80 to 98°]", "O1": "2 Mn at 1.91 and 2.13 Å and 1 Sb at 1.96 Å", "O2": "2 Sb at 1.97 and 2.03 Å and 1 Mn at 2.07 Å"}, "shortest_distances_of_other_pairs_Å": {"Mn–Sb": 3.05, "Mn–Mn": 3.64, "Sb–Sb": 3.64}, "lowest_mixture_of_other_formulas": [{"formula": "Mn2SbO6", "space_group": "P4_2/mnm", "share_of_atoms": 0.5, "formation_energy_eV_per_atom": -1.824, "structure_is_from": "our own calculations"}, {"formula": "MnSb2O6", "space_group": "P321", "share_of_atoms": 0.5, "formation_energy_eV_per_atom": -1.791, "structure_is_from": "the Materials Project"}], "energy_above_that_mixture_meV_per_atom": -11}, "notes_on_the_results": {"notes": ["Through its 6 O, Mn shares edges with 2 Sb, and corners with 4 Mn (Mn–O–Mn 128°) and 4 Sb. Through its 6 O, Sb shares edges with 2 Mn, and corners with 4 Mn and 4 Sb (Sb–O–Sb 131°).", "The crystal lies 11 meV per atom above another structure of this formula, one built by analogy with a form of CrSbO₄, in space group Cmmm. That structure has a formation energy of −1.830 eV per atom and 11.4 Å³ per atom, and is listed with 6 atoms in its primitive cell. On its own mesh of k-points, that structure's gap is 1.9 eV in r²SCAN+U (a full calculation may find another magnetic order, and a gap that differs by about 1 eV).", "The magnetic order is undecided, since the lowest states are too close to rank with confidence.", "The gap depends on the order: in r²SCAN+U and on the same k-points, another state, with opposed spins and no net moment, has a gap that is 0.23 eV wider.", "Occupations of the d shells' natural orbitals, out of 1 for each spin, with U = 1.7 eV on Mn: Mn, majority 1.00, 0.99 × 2, 0.97, 0.48 and minority 0.23, 0.14, 0.09, 0.05, 0.04.", "The electrons with a U may settle in several states, and this is the lowest that a search found in this cell.", "The band gap is direct, at Γ. Both edges of the gap belong to the majority spin."]}, "run_times": {"relaxation_and_ground_state": ["The learned potential PET-OMat, first guess at the structure, which DFT may not use (24 atoms): 17 s on 4 vCPUs (AMD EPYC).", "r²SCAN+U single point, 4 runs (24 atoms, spin-polarised): from 11 s (24 k-points, light settings) to 26 s (40 k-points) on 4 vCPUs (AMD EPYC), summing to 74 s.", "r²SCAN+U single point, 27 runs (spin-polarised): from 10 s (24 atoms, 96 k-points, light settings) to 77 s (96 atoms, 32 k-points, light settings) on 16 vCPUs (AMD EPYC), summing to 9.5 min.", "r²SCAN+U search for the lowest filling of the orbitals, 2 runs (24 atoms, spin-polarised, light settings): 14 s (18 k-points) and 15 s (12 k-points) on 4 vCPUs (AMD EPYC).", "r²SCAN+U relaxation (24 atoms, 90 k-points, spin-polarised, 7 steps): 30 s on 16 vCPUs (AMD EPYC).", "r²SCAN+U single point with band energies, 3 runs (24 atoms, spin-polarised): from 13 s (48 k-points, bands at 16 k-points) to 38 s (168 k-points, bands at 121 k-points) on 16 vCPUs (AMD EPYC), summing to 74 s.", "r²SCAN+U+SOC single point with band energies (24 atoms, 48 k-points, bands at 16 k-points): 33 s on 16 vCPUs (AMD EPYC).", "Together these used 3.3 vCPU-hours."]}}